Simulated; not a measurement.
{"formula": "Na3NpPu3S8", "space_group": "R-3m", "property": "refractive index and optical absorption", "method": {"name": "r²SCAN+rVV10 by independent particles, moved to HSE06's gap, without excitons, local fields, phonons or spin–orbit coupling", "program": "dft", "known_error": "In our test on PbTe, whose gap spin–orbit coupling nearly closes, this method falsely made it a solar cell of 28% efficiency."}, "notes": ["Spin–orbit coupling, which is left out, splits a partly filled f shell, and may change the gap and this spectrum markedly.", "The onsets share the error of HSE06's gap. We have no test on such magnets, and in our tests on four magnetic dioxides of actinides HSE06 missed the measured gap by 0.3 eV on average.", "Coordinates of k are in the reciprocal axes of the conventional cell.", "The remaining notes are on the crystal's structure and ground state.", "A partly filled 5f shell has several states in r²SCAN, and a calculation can end in one that is up to 0.1 eV per atom above the lowest, with another gap and another ranking of the magnetic orders.", "The ground state's moments on neptunium and plutonium are the spins alone, without the orbital moments that spin–orbit coupling brings. The real moments on neptunium and plutonium, and their order, may be quite different, or they may vanish.", "r²SCAN puts the filled 5f levels of neptunium and plutonium too high and the empty ones too low, so the real gap may be much wider than r²SCAN's.", "The ground state's two gaps alone don't show whether spin–orbit coupling has inverted the bands.", "With spin–orbit coupling a gap in r²SCAN+rVV10 is usually too narrow, unless the bands are inverted, so it needn't be nearer the real one than the gap without.", "r²SCAN+rVV10 can choose the wrong magnetic order, or give one to a crystal that really has none."], "caution": "Some of these results are doubtful; see the notes after them.", "values": {"refractive_index_at_long_wavelengths": 2.31, "electronic_permittivity": 5.34, "refractive_index_at_589_nm": 2.55, "refractive_index_at_589_nm_by_polarisation": {"across c": 2.71, "along c": 2.19}, "birefringence_at_long_wavelengths": 0.32, "birefringence_at_589_nm": 0.555, "abbe_number": null, "onset_of_direct_absorption_at_1_per_μm_eV": 2.21, "onset_above_band_gap_eV": 0.21, "onset_of_direct_absorption_at_10_per_μm_eV": 2.9, "direct_absorption_at_589_nm_per_μm": 0, "efficiency_of_an_ideal_solar_cell_0.5_μm_thick_by_direct_absorption_percent": 16.0}, "structure": {"cell": {"a": 8.143, "c": 19.451}, "sites": [["Na", "9d", 0.5, 0, 0.5], ["Np", "3a", 0, 0, 0], ["Pu", "9e", 0.5, 0, 0], ["S", "6c", 0, 0, 0.2556], ["S", "18h", 0.1613, 0.8387, 0.0752]], "relaxed_in": "r²SCAN+rVV10", "starting_structure": "a calculated one from the Alexandria database"}, "ground_state": {"method": "r²SCAN+rVV10", "program": "dft", "energy_above_hull_meV_per_atom": 39, "magnetic_order": "ferrimagnetic", "kind_of_order_is_decided_in_this_method": false}, "notes_on_the_results": {"notes": ["Spin–orbit coupling takes much of r²SCAN+rVV10's gap, so this spectrum, which lacks it, may be far from the real one.", "Every transition is moved up by 1.59 eV, which makes the least direct gap 2.19 eV, as in HSE06. The band gap in HSE06 is 2.00 eV, and without phonons nothing is absorbed between the two.", "The transition across r²SCAN+rVV10's least direct gap, at the zone-boundary point k = (0, 0.5, 1), is weak: its Kane energy 2|p|²/m is 0.01 eV, as a mean over polarisations (0.02 across c and 0.00 along c). No transition at that point up to 3.0 eV higher has a mean Kane energy of 1 eV.", "Some polarisation reaches 1 per μm at 2.19 eV, and at 2.58 eV all of them do, a spread of 0.39 eV. By axis, it is first reached at 2.20 eV across c and 2.58 eV along c.", "Up to 9 eV, the mean ε₂, smoothed by 0.1 eV, has peaks of 2.2 at 3.2 eV, 3.8 at 4.7 eV and 5.4 at 6.5 eV.", "The mean index rises by 0.1587 from 656 to 486 nm, for an Abbe number of 9.8, which doesn't count, since the crystal absorbs at or near those wavelengths.", "Sunlight (AM1.5G) offers 14.7 mA/cm² above the band gap of 2.00 eV, of which a film 500 nm thick on a mirror, with no reflection at its front, absorbs 10.3 by direct transitions. With only the radiative loss of a perfect absorber with that gap, a film's efficiency would be 16.0%. That is as uncertain as the absorption near the edge.", "The shift exceeds the gap that it corrects, so the strength of the absorption near the edge is uncertain. Where that absorption is strong, the index is uncertain too, even at long wavelengths. In a magnet one shift for all transitions is crude, and those within an ion's own shell, which colour many such crystals, are missing. Its magnetic order, with its orbitals, has less symmetry than the given structure, and so adds to any difference between polarisations. Domains, or warmth, would average that part out. With Np and Pu, spin–orbit coupling could lower the edge by anything from almost nothing to about 1.2 eV, and no value from this spectrum is corrected for that. If p, d or f levels of Np and Pu form a band edge, spin–orbit coupling mixes them, which can brighten a weak or forbidden transition, though not one that parity forbids, and can shrink the spread between polarisations. r²SCAN+rVV10 misplaces the f levels of Np and Pu, so the transitions from or to them are unreliable.", "The order of its spins splits polarisations that the given structure makes alike, so the spread of the onsets is unsure, and the birefringence may owe something to that order.", "The remaining notes are on the crystal's structure and ground state.", "The magnetic order is undecided, since the lowest states are too close to rank with confidence."]}, "run_times": {"this_property": ["HSE06 single point with band energies, with its SCF unconverged, 2 runs (15 atoms, 3×3×3 k-mesh, bands at 6 k-points, spin-polarised): 1.9 to 3.3 min each on 16 vCPUs (Intel Xeon).", "PBEsol+U single point, 2 runs (15 atoms, 9 k-points, spin-polarised): 2.1 to 3.0 min each on 4 vCPUs (Intel Xeon).", "PBEsol+U search for the lowest filling of the orbitals (15 atoms, 9 k-points, spin-polarised, light settings): 4.3 min on 4 vCPUs (Intel Xeon).", "HSE06 single point with band energies (15 atoms, 3×3×3 k-mesh, bands at 6 k-points, spin-polarised): 6.3 min on 16 vCPUs (AMD EPYC).", "r²SCAN+rVV10 single point with independent-particle optics, 2 runs (15 atoms, 120 k-points, spin-polarised): 8.3 min (1 k-point for the optics, 71 empty bands) and 20 min (116 empty bands, k·p interpolation between the k-points) on 16 vCPUs (Intel Xeon).", "Together these used 11 vCPU-hours."]}}